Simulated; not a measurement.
{"formula": "PbPdO2", "space_group": "Imma", "property": "relaxed structure and formation energy", "method": {"name": "r²SCAN", "program": "dft", "known_error": "On oxides and halides in our tests, it missed measured formation enthalpies by 0.07 eV per atom and volumes by 1% on average. Its competing phases and elements may have used any of our builds. Put on one zero, their energies agreed within 0.13 meV per atom in nine of ten, but about one magnetic run in fifty ended in another state."}, "notes": ["A learned potential took the relaxation's first steps, and DFT finished it. No distortion of lower symmetry was looked for, except any that an order of spins or orbitals brings, so the crystal may be unstable against one.", "The values with spin–orbit coupling rest on a further run, with no atom moved. All the others leave it out. In our tests on four compounds of Pb, formation energies lay 0.12 eV per atom below measured enthalpies on average without the coupling, and 0.03 below with it.", "The hull is built from a list of measured and predicted phases of these elements, in the same method. Most of those were relaxed by a learned potential and then loosely by DFT, which in a few left the potential's cell as it was.", "In our tests the cohesive energies of 22 transition metals missed by 0.4 eV per atom on average, and a compound carries its elements' errors in proportion.", "Without spin–orbit coupling, which lowers free atoms of Tl, Pb, Bi and Po, the cohesive energy is too high.", "The formation energy is relative to fcc Pb, fcc Pd (ferromagnetic in r²SCAN, unlike the real metal; the moments lower that metal by about 10 meV per Pd atom) and O₂ molecules.", "Our list of phases has no other structure of this formula, so none was compared."], "caution": "Some of these results are doubtful; see the notes after them.", "values": {"formation_energy_eV_per_atom": -0.932, "energy_above_hull_meV_per_atom": 0, "cohesive_energy_eV_per_atom": 4.08, "band_gap_eV": 0.0, "states_at_fermi_level_per_eV_per_atom": 0.014, "unenhanced_sommerfeld_coefficient_mJ_per_K2_per_mol_of_atoms": 0.03, "density_g_per_cm3": 9.43, "volume_Å3_per_atom": 15.22, "magnetic_order": "none", "formation_energy_with_spin_orbit_eV_per_atom": -0.874, "band_gap_with_spin_orbit_eV": 0.0, "states_at_fermi_level_with_spin_orbit_per_eV_per_atom": 0.014, "dimensions_of_bonding": 3, "is_polar": false, "nearest_neighbours_Å": {"Pd–O": 2.04, "Pb–O": 2.35}, "neighbours": {"Pb": "4 O at 2.35 Å [PbO₄, all to one side, with angles of 71, 74 and 114°]", "Pd": "4 O at 2.04 Å [PdO₄ square, angles 84 to 96°]", "O": "2 Pd at 2.04 Å (125° apart) and 2 Pb at 2.35 Å"}, "shortest_distances_of_other_pairs_Å": {"Pb–Pd": 3.26, "Pb–Pb": 3.47, "Pd–Pd": 3.61}, "lowest_mixture_of_other_formulas": [{"formula": "PbPd6O8", "space_group": "Fm-3m", "share_of_atoms": 0.536, "formation_energy_eV_per_atom": -0.736, "structure_is_by_analogy": true}, {"formula": "PbO", "space_group": "P4/nmm", "share_of_atoms": 0.429, "formation_energy_eV_per_atom": -1.248, "structure_is_from": "the Materials Project"}, {"formula": "Pd", "share_of_atoms": 0.036}], "energy_above_that_mixture_meV_per_atom": -3}, "measured": ["Measured at an unlisted temperature: a = 5.463 Å, b = 9.460 Å and c = 4.660 Å (Meyer and Müller-Buschbaum, Zeitschrift für anorganische und allgemeine Chemie, 1978; COD 2002191). The relaxed volume is 1.1% larger. In the measured cell, the relaxed fractional coordinates put every atom within 0.04 Å of its measured place.", "Measured: volume 15.05 Å³/atom (diffraction)."], "structure": {"cell": {"a": 5.465, "b": 9.458, "c": 4.711}, "sites": [["Pb", "4e", 0, 0.25, 0.4778], ["Pd", "4a", 0, 0, 0], ["O", "8g", 0.25, 0.5998, 0.25]], "relaxed_in": "r²SCAN", "before_relaxation": {"source": "a measured one from the Crystallography Open Database", "space_group": "Imma", "cell": {"a": 5.463, "b": 9.46, "c": 4.66}, "sites": [["Pb", "4e", 0, 0.25, 0.4753], ["Pd", "4a", 0, 0, 0], ["O", "8g", 0.25, 0.604, 0.25]]}}, "notes_on_the_results": {"notes": ["The states at the Fermi level are averaged over about 0.1 eV. The mesh of k-points doesn't resolve so few, so they and the Sommerfeld coefficient are only rough.", "Through its 4 O, Pb shares edges with 2 Pb and 2 Pd, and corners with 4 Pd. Through its 4 O, Pd shares edges with 2 Pb, and corners with 4 Pb and 4 Pd (Pd–O–Pd 125°).", "The relaxed crystal is itself among the listed phases, one from the Materials Project, and the Materials Project or the COD lists a sample in its space group.", "No lower state came from starting with parallel or opposed spins.", "Any gap is under 0.05 eV, as the valence and conduction bands touch or nearly do.", "With spin–orbit coupling it has no gap, as the valence and conduction bands touch. Without it there is none, as they touch.", "Its bands, in r²SCAN, touch or overlap only slightly, and that functional can close a real gap."]}, "run_times": {"relaxation_and_ground_state": ["r²SCAN single point, 8 runs: from 7 s (8 atoms, 144 k-points, light settings) to 15 s (8 atoms, 784 k-points) on 4 vCPUs (AMD EPYC), summing to 86 s.", "r²SCAN single point, 2 runs (16 atoms, 72 k-points, spin-polarised, light settings): 7 s each on 16 vCPUs (AMD EPYC).", "r²SCAN relaxation (8 atoms, 144 k-points, 6 steps): 13 s on 4 vCPUs (AMD EPYC).", "r²SCAN relaxation (8 atoms, 300 k-points, 2 steps): 5 s on 16 vCPUs (AMD EPYC).", "r²SCAN single point with band energies, 2 runs (8 atoms, 432 k-points): 11 s (bands at 322 k-points) and 13 s (bands at 908 k-points) on 16 vCPUs (AMD EPYC).", "r²SCAN single point with band energies (8 atoms, 432 k-points, bands at 8 k-points): 9 s on 4 vCPUs (AMD EPYC).", "r²SCAN single point with density of states (8 atoms, 147 k-points, 1,176-point k-mesh for the density of states): 12 s on 4 vCPUs (AMD EPYC).", "r²SCAN+SOC single point with density of states (8 atoms, 147 k-points, 1,176-point k-mesh for the density of states): 43 s on 16 vCPUs (AMD EPYC).", "r²SCAN+SOC single point with band energies (8 atoms, 147 k-points, bands at 10 k-points): 6 s on 16 vCPUs (AMD EPYC).", "Together these used 33 vCPU-minutes."]}}